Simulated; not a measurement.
{"material": "amorphous Nb₅₇Ti₃₇Ta₆ oxide", "nominal_atomic_percent": {"Nb": 17.19, "O": 69.83, "Ta": 1.81, "Ti": 11.16}, "how_its_cells_were_made": "The learned potential PET-MAD-S 1.6 cooled 6 melts of about 100 atoms (starting temperature 3300 to 3800 K) at 73 to 84 K/ps, with its pressure corrected to DFT's, to 45% of their starting temperature, and then to 300 K in a few ps. VASP, in r²SCAN+rVV10 without spin, then relaxed each glass's atoms and volume at 0 K. Springs kept the hot anions from pairing. So fast a quench leaves more disorder than a real glass has, and the composition may really crystallise or unmix.", "cells": 5, "density": {"method": "The volume that VASP's r²SCAN+rVV10 gave after the learned potential's quench.", "known_error": "It was 4% from the measured density (root mean square) in 45 oxide glasses and dense films.", "g_per_cm3": 4.56}, "thermal_conductivity": {"method": "Calculated by the harmonic theory of Allen and Feldman, in r²SCAN+rVV10 without spin, by our plane-wave PAW DFT code. That relaxed each cell's atoms again at its volume, to 0.003 eV/Å, and found its force constants by perturbation theory, at 500 eV and Γ. They were interpolated to 4×4×4 wavevectors, with the long-ranged forces of the Born charges. A mode's diffusivity sums its couplings to the others by the heat flux, and we gave that sum's delta function a Gaussian's standard deviation of 1.1 to 1.2 meV, which is four spacings of the lower half of the modes. The modes have Bose–Einstein statistics, and the structure is frozen at every temperature. Anharmonicity, the long free paths of sound waves, any electrons' heat and a film's interfaces are left out.", "known_error": "It usually reads low, and it failed its check on films. For about 55 bulk oxide glasses at room temperature, it gave a median 0.8 of the measured value, and 0.65 to 1.1 for eight in ten. About a quarter of those were measured as diffusivities, which we multiplied by our own heat capacities. For 19 oxide and nitride films the median was 0.8 too, but that range was 0.5 to 1.6, and it predicted the changes between one laboratory's films no better than assuming none. In–Zn and In–Ga–Zn oxides read 0.45 to 0.75, and no oxide of Hf or Zr could be checked. Other temperatures are nearly unchecked, and the cold values can be much lower still, as Si₃N₄'s was at 100 K.", "numerical_tests": "In tests on three to fourteen oxide cells each, other k-points, a higher cutoff or HSE06 moved the value at 300 K by under 2%. Twice the atoms moved Al₂O₃'s by 2%, and SiO₂'s by −1 ± 8%. VASP's force constants, with our own sum, agreed within 3% in two cells.", "cautions": ["Some of these results are doubtful; see the notes after them."], "at_300_k_w_per_m_k": 0.905, "its_standard_error_over_the_cells": 0.02, "by_cell_at_300_k_w_per_m_k": {"1": 0.848, "2": 0.944, "3": 0.933, "4": 0.953, "5": 0.85}, "thermal_diffusivity_at_300_k_mm2_per_s": 0.387, "by_temperature_w_per_m_k": {"100 K": 0.442, "150 K": 0.621, "200 K": 0.748, "250 K": 0.839, "300 K": 0.905, "400 K": 0.99, "500 K": 1.04, "600 K": 1.07}, "notes_on_the_results": {"cautions": ["In cells 4 and 5, some interpolated modes away from Γ are imaginary, and are left out."]}}, "minimum_thermal_conductivity": {"method": "Cahill and Pohl's formula, for comparison, with the speeds of sound from Voigt's averages of VASP's r²SCAN+rVV10 elastic constants. For those a learned potential proposed how the ions follow a strain.", "known_error": "For about 75 oxides and nitrides, the value at 300 K was a median 1.0 times the measured one, and 0.7 to 1.6 for eight in ten. Such cells' Young's moduli average about a fifth under the measured ones, so the speeds are probably a tenth low.", "longitudinal_and_transverse_speeds_km_per_s": [5.37, 2.91], "at_300_k_w_per_m_k": 0.99, "at_high_temperature_w_per_m_k": 1.1}, "thermodynamics": {"method": "Our harmonic sums over the same r²SCAN+rVV10 modes of our DFT code, at constant volume.", "known_error": "They weren't checked against measurements. They leave out anharmonicity, expansion, the glass transition and the configurational entropy.", "heat_capacity_j_per_g_k": {"100 K": 0.201, "150 K": 0.312, "200 K": 0.398, "250 K": 0.464, "300 K": 0.512, "400 K": 0.576, "500 K": 0.613, "600 K": 0.636}, "vibrational_entropy_at_300_k_j_per_k_and_mole_of_atoms": 18.6, "zero_point_energy_mev_per_atom": 72.8}, "vibrations": {"method": "Our sums over the same harmonic r²SCAN+rVV10 modes and Allen–Feldman diffusivities of our DFT code, with the cells pooled. A participation ratio is 1 where all atoms share a mode's energy equally.", "known_error": "They weren't checked against measurements. In four cells of various glasses, VASP's wavenumbers agreed within about 5 cm⁻¹ (root mean square). So small a cell describes the lowest band poorly, and overstates a localised mode's participation ratio.", "columns": ["per cent of the modes", "their mean diffusivity in mm²/s", "per cent of the conductivity at 300 K", "their mean participation ratio at Γ", "per cent of the infrared intensity at Γ, by the Born charges of every cell"], "by_wavenumber_per_cm": {"0 to 100": [7.6, 0.675, 17.9, 0.29, 1.1], "100 to 200": [16.3, 0.46, 25.2, 0.42, 5.6], "200 to 300": [18.1, 0.396, 22.5, 0.46, 14.4], "300 to 400": [15.4, 0.327, 14.1, 0.43, 16.1], "400 to 500": [12.7, 0.267, 8.2, 0.35, 16.4], "500 to 600": [10.3, 0.256, 5.4, 0.29, 20.4], "600 to 700": [8.5, 0.232, 3.3, 0.26, 16.6], "700 to 800": [3.4, 0.231, 1.0, 0.22, 4.8], "800 to 900": [4.5, 0.388, 1.8, 0.23, 3.3], "900 to 1000": [3.2, 0.233, 0.6, 0.14, 1.3], "1000 to 1100": [0.1, 0.018, 0.0, 0.08, 0.0]}}, "dielectric_response": {"method": "Perturbation theory in r²SCAN+rVV10 by our DFT code, on a shifted 2×2×2 mesh, with the ions' part from the harmonic modes at Γ. One soft mode can dominate that part in a cell, so these are medians over every cell.", "known_error": "These weren't themselves checked against measurements. In 356 oxide cells both constants were a median 2% above those of a method in VASP, whose static constant erred by about 25% against measured oxides. That one was 1.6 to 1.8 times too high for five of nine films with much La or Zr, and only 0.4 to 0.6 of the four highest measured constants, those of Nb₂O₅, SrTa₂O₆, LaLuO₃ and a bismuth borate.", "electronic_dielectric_constant": 5.07, "static_dielectric_constant": 32.4, "mean_born_charges_e": {"Nb": 6.53, "O": -2.66, "Ta": 6.39, "Ti": 5.41}}, "notes_on_the_results": {"remarks": ["One melt gave no relaxation. The relaxation stalled."]}, "run_times": ["r²SCAN+rVV10 relaxation, perturbation theory with a field and Allen–Feldman sums in our DFT code, 5 runs (96 to 103 atoms): 487 to 821 s each on 16 vCPUs (AMD EPYC)."]}